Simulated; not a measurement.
{"formula": "Ti3TaMn4", "space_group": "Pmmm", "property": "relaxed structure and formation energy", "method": {"name": "r²SCAN", "program": "dft", "known_error": "On magnetic metals in our tests, it missed measured formation enthalpies by 0.08 eV per atom and volumes by 2% on average. Its competing phases and elements may have used any of our builds. Put on one zero, their energies agreed within 0.13 meV per atom in nine of ten, but about one magnetic run in fifty ended in another state."}, "notes": ["A learned potential took the relaxation's first steps, and DFT finished it. No distortion of lower symmetry was looked for, except any that an order of spins or orbitals brings, so the crystal may be unstable against one.", "The values with spin–orbit coupling rest on a further run, with no atom moved and the spins started along c. All the others leave it out.", "The hull is built from a list of measured and predicted phases of these elements, in the same method. Most of those were relaxed by a learned potential and then loosely by DFT, which in a few left the potential's cell as it was.", "In our tests the cohesive energies of 22 transition metals missed by 0.4 eV per atom on average, and a compound carries its elements' errors in proportion.", "The states at the Fermi level are averaged over about 0.1 eV.", "A label such as Ti1 counts that element's sites, in the structure's order.", "The formation energy is relative to ω-Ti (lower in r²SCAN than its usual form), bcc Ta and antiferromagnetic δ-Mn (lower in r²SCAN than its usual form).", "Our list of phases has no other structure of this formula, so none was compared.", "r²SCAN can give a metal moments that are too large, or that the real one lacks, and can choose the wrong order."], "caution": "Some of these results are doubtful; see the notes after them.", "values": {"formation_energy_eV_per_atom": -0.118, "energy_above_hull_meV_per_atom": 9, "cohesive_energy_eV_per_atom": 4.48, "band_gap_eV": 0.0, "states_at_fermi_level_per_eV_per_atom": 0.65, "unenhanced_sommerfeld_coefficient_mJ_per_K2_per_mol_of_atoms": 1.54, "density_g_per_cm3": 8.21, "volume_Å3_per_atom": 13.76, "magnetic_order": "ferrimagnetic", "kind_of_order_is_decided_in_this_method": false, "net_moment_μB_per_formula_unit": 2.49, "formation_energy_with_spin_orbit_eV_per_atom": -0.121, "band_gap_with_spin_orbit_eV": 0.0, "states_at_fermi_level_with_spin_orbit_per_eV_per_atom": 0.66, "dimensions_of_bonding": 3, "is_polar": false, "nearest_neighbours_Å": {"Ti–Mn": 2.58, "Ta–Mn": 2.62}, "neighbours": {"Ti1": "8 Mn (4 at 2.59 and 4 at 2.62 Å) and 6 Ti (2 at 3.02 and 4 at 3.05 Å)", "Ti2": "8 Mn (2 at 2.58, 4 at 2.62 and 2 at 2.65 Å), 2 Ta at 2.99 Å and 4 Ti (2 at 3.02 and 2 at 3.05 Å)", "Ta": "8 Mn (4 at 2.62 and 4 at 2.64 Å), 4 Ti at 2.99 Å and 2 Ta at 3.02 Å", "Mn1": "8 Ti (4 at 2.62 and 4 at 2.65 Å) and 6 Mn (4 at 2.99 and 2 at 3.02 Å)", "Mn2": "4 Ti at 2.58 Å, 4 Ta at 2.62 Å and 6 Mn (2 at 3.02 and 4 at 3.04 Å)", "Mn3": "6 Ti (2 at 2.59 and 4 at 2.62 Å), 2 Ta at 2.64 Å and 6 Mn (2 at 2.99, 2 at 3.02 and 2 at 3.04 Å)"}, "lowest_mixture_of_other_formulas": [{"formula": "TiMn", "space_group": "Pm-3m", "share_of_atoms": 0.7, "formation_energy_eV_per_atom": -0.124, "structure_is_by_analogy": true}, {"formula": "TiTa5Mn6", "space_group": "Cmmm", "share_of_atoms": 0.3, "formation_energy_eV_per_atom": -0.135, "structure_is_from": "Alexandria"}], "energy_above_that_mixture_meV_per_atom": 9}, "structure": {"cell": {"a": 3.024, "b": 4.27, "c": 8.523}, "sites": [["Ti", "1a", 0, 0, 0], ["Ti", "2r", 0, 0.5, 0.255], ["Ta", "1c", 0, 0, 0.5], ["Mn", "1f", 0.5, 0.5, 0], ["Mn", "1h", 0.5, 0.5, 0.5], ["Mn", "2s", 0.5, 0, 0.246]], "relaxed_in": "r²SCAN", "before_relaxation": {"source": "a calculated one from the Alexandria database", "space_group": "Pmmm", "cell": {"a": 3.013, "b": 4.254, "c": 8.458}, "sites": [["Ti", "1a", 0, 0, 0], ["Ti", "2r", 0, 0.5, 0.2458], ["Ta", "1c", 0, 0, 0.5], ["Mn", "1f", 0.5, 0.5, 0], ["Mn", "1h", 0.5, 0.5, 0.5], ["Mn", "2s", 0.5, 0, 0.2471]]}}, "notes_on_the_results": {"notes": ["The relaxed crystal is itself among the listed phases, one from Alexandria.", "The magnetic order is undecided, since the lowest states are too close to rank with confidence."]}, "run_times": {"relaxation_and_ground_state": ["The learned potential PET-OMat, first guess at the structure, which DFT may not use (8 atoms): 10 s on 4 vCPUs (AMD EPYC).", "r²SCAN single point, 6 runs (8 atoms, spin-polarised): from 21 s (80 k-points) to 2.9 min (252 k-points, light settings) on 4 vCPUs, summing to 7.1 min.", "r²SCAN single point, 11 runs (16 atoms, spin-polarised, light settings): from 24 s (144 k-points) to 59 s (128 k-points) on 16 vCPUs, summing to 6.7 min.", "r²SCAN relaxation, 7 runs: from 8 s (8 atoms, 324 k-points, 6 steps) to 2.4 min (16 atoms, 189 k-points, spin-polarised, 9 steps) on 16 vCPUs, summing to 5.2 min.", "r²SCAN single point, 9 runs (light settings): from 6 s (8 atoms, 288 k-points) to 37 s (8 atoms, 288 k-points, spin-polarised) on 4 vCPUs, summing to 2.7 min.", "r²SCAN single point, 10 runs (spin-polarised): from 10 s (16 atoms, 144 k-points, light settings) to 41 s (16 atoms, 384 k-points) on 16 vCPUs, summing to 3.3 min.", "r²SCAN single point with band energies (8 atoms, 800 k-points, bands at 342 k-points, spin-polarised): 31 s on 16 vCPUs (Intel Xeon).", "r²SCAN single point with density of states (8 atoms, 216 k-points, 1,728-point k-mesh for the density of states, spin-polarised): 11 s on 16 vCPUs (Intel Xeon).", "r²SCAN+SOC single point with density of states (8 atoms, 216 k-points, 1,728-point k-mesh for the density of states): 38 s on 16 vCPUs (Intel Xeon).", "Together these used 5.1 vCPU-hours."]}}